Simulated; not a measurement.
{"material": "amorphous Ga₃₁Zn₃₀Sn₂₄In₁₅ oxide", "family": "amorphous oxide semiconductors", "design": {"base": "Zn", "second": "Ga", "second_percent": 31, "third": "In", "third_percent": 15, "fourth": "Sn", "fourth_percent": 24}, "nominal_atomic_percent": {"Ga": 12.55, "In": 6.07, "O": 59.51, "Sn": 9.72, "Zn": 12.15}, "method": "The learned potential PET-MAD-S 1.6 cooled 6 melts of about 99 atoms (starting temperature 3300 to 3700 K) at 73 to 240 K/ps, with its pressure corrected to DFT's, to 45% of their starting temperature, and then to 300 K in a few ps. r²SCAN+rVV10 then relaxed each glass's atoms and volume at 0 K. Springs kept the hot anions from pairing. So fast a quench leaves more disorder than a real glass has, and the composition may really crystallise or unmix. VASP then calculated the cells in r²SCAN+rVV10 at one k-point, without spin. A cell counts as relaxed if no force is over 0.15 eV/Å. A learned potential proposes how the ions follow a strain or a field, and directions in which it slides are pinned. That can leave one cell's modulus a fifth too high. The moduli are Voigt's averages, an upper bound. Neighbours are counted within 1.32 times the cation's usual distance to its three nearest anions, and their means are over the cations. The mean bond length averages each kind of bond's median. The formation energy is from the elements' crystals and molecules, whose runs had their own cutoff and k-meshes, with no correction. The electrons' responses are plain r²SCAN's. ε∞ is from our DFT code, by perturbation theory on a 3×3×3 mesh, with the cells as VASP had relaxed them. The ions' part of κ is VASP's, with Born charges from a finite field at one k-point. The spectrum is VASP's, of independent electrons on a 3×3×3 mesh, with the empty bands raised by HSE06's shift. Tauc's line is fitted where α is 30,000 to 200,000 per cm, and no gap is given where it ends well below the cells' lowest transitions. The index is at 633 nm, from our DFT code's ε∞, with that spectrum's dispersion.", "check_against_measurements": {"summary": "Against measurements on dense films and bulk glasses of oxides and oxynitrides, this method's mean error, and its root-mean-square error in a change, were: density 1% low and 5% (45 cases); Young's modulus 18% low and 21% (29 cases); index 1% high and 3% (34 cases); dielectric constant κ 3% low and 37% (76 cases); Tauc gap 13% low and 23% (31 cases, and 1 with no value). Over amorphous materials of all sorts, they were 1% high and 2% for 50 bond lengths, and 1% high and 13% for 53 coordination numbers. No formation energy or thermal conductivity was compared. Those cases had ε∞ from VASP's finite field at one k-point, so the index and κ with our DFT code's ε∞ haven't been compared with measurements.", "properties": {"density": {"bar": "met", "least_change_taken_as_resolved": "12%"}, "Young's modulus": {"bar": "missed, with an error in a change of 21% (23% among films), against a bar of 11% and 64% for predicting no change", "least_change_taken_as_resolved": "26%"}, "refractive index": {"bar": "missed, with an error in a change of 4.1% among films, against a bar of 3.5% and 19% for predicting no change", "least_change_taken_as_resolved": "7%"}, "dielectric constant κ": {"bar": "missed, with an error in a change of 37% (45% among films), against a bar of 15% and 90% for predicting no change", "least_change_taken_as_resolved": "57%"}, "mean bond length": {"bar": "missed, with an error in a change of 2.7% among films, against a bar of 2% and 22% for predicting no change", "least_change_taken_as_resolved": "4%"}, "mean coordination number": {"bar": "missed, with an error in a change of 13% (15% among films), against a bar of 10% and 69% for predicting no change", "least_change_taken_as_resolved": "17%"}}}, "density_g_per_cm3": {"mean": 5.978, "standard_error": 0.049, "cells": 6}, "youngs_modulus_gpa": {"mean": 114.156, "standard_error": 4.054, "cells": 6}, "refractive_index": {"mean": 2.05, "standard_error": 0.002, "cells": 4}, "static_dielectric_constant": {"mean": 12.922, "standard_error": 0.349, "cells": 4}, "mean_coordination": {"mean": 4.988, "standard_error": 0.039, "cells": 6}, "mean_bond_length_angstrom": {"mean": 2.011, "standard_error": 0.002, "cells": 6}, "formation_energy_ev_per_atom": {"mean": -1.79, "standard_error": 0.004, "cells": 6}, "reuss_lower_bound_on_youngs_modulus_gpa": 107.523, "neighbours": {"Ga": {"O": {"number": 4.554, "median_distance_angstrom": 1.884}}, "In": {"O": {"number": 5.611, "median_distance_angstrom": 2.147}}, "O": {"Ga": {"number": 0.955, "median_distance_angstrom": 1.884}, "In": {"number": 0.572, "median_distance_angstrom": 2.147}, "Sn": {"number": 0.958, "median_distance_angstrom": 2.061}, "Zn": {"number": 0.907, "median_distance_angstrom": 2.007}}, "Sn": {"O": {"number": 5.828, "median_distance_angstrom": 2.061}}, "Zn": {"O": {"number": 4.444, "median_distance_angstrom": 2.007}}}, "notes_on_the_results": {"remarks": ["1 of the 6 melts showed Bragg peaks at first, and ended amorphous only when cooled again, faster.", "HSE06's highest filled and lowest empty levels at Γ, which may be a defect's, lie 2.49, 2.53, 2.54, 2.80 eV apart in the cells. It puts the six levels on each side of the gap 1.20 eV further apart, on average, than r²SCAN does.", "No Tauc gap is given, since the fitted line ends below the cells' lowest transitions.", "The cells' own indices are 2.053, 2.052, 2.052, 2.044, and those cells' mean density is 5.905 g/cm³."]}, "run_times": ["r²SCAN response to a field in our DFT code, 4 runs (96 to 101 atoms): 25 to 37 s each on one H100."]}